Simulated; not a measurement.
{"formula": "CsPdCl3", "space_group": "Ibam", "property": "refractive index and optical absorption", "method": {"name": "r²SCAN+rVV10 by independent particles, moved to HSE06's gap, without excitons, local fields, phonons or spin–orbit coupling", "program": "dft", "known_error": "In our tests on 54 crystals with direct gaps over 1.2 eV, it missed the refractive index measured below the gap by 3% on average, while Abbe numbers were about a quarter too high, and absorption near the edge was often only half the measured."}, "notes": ["If this gap lies between the filled and the empty d levels of Pd, excitations within that shell can absorb light far below it.", "The onsets share the error of HSE06's gap. We have no test on such crystals, and in our tests on nine compounds of Pd, Pt or Ir without moments, none an oxide, fluoride or chloride, HSE06 missed the measured gap by 0.3 eV on average, either way.", "Coordinates of k are in the reciprocal axes of the conventional cell.", "The remaining notes are on the crystal's structure and ground state.", "In our tests on compounds of Rh, Ir, Pd, Pt or Au with oxygen or a halogen, the gap in r²SCAN+rVV10 was typically 30 to 50% narrower than HSE06's, which may itself be too wide."], "values": {"refractive_index_at_long_wavelengths": 1.86, "electronic_permittivity": 3.44, "refractive_index_at_589_nm": 1.91, "refractive_index_at_589_nm_by_polarisation": {"along a": 2.06, "along b": 1.99, "along c": 1.66}, "birefringence_at_long_wavelengths": 0.338, "birefringence_at_589_nm": 0.402, "abbe_number": 18, "onset_of_direct_absorption_at_1_per_μm_eV": 3.34, "onset_above_band_gap_eV": 0.27, "onset_of_direct_absorption_at_10_per_μm_eV": 3.81, "direct_absorption_at_589_nm_per_μm": 0, "efficiency_of_an_ideal_solar_cell_0.5_μm_thick_by_direct_absorption_percent": 1.9}, "structure": {"cell": {"a": 10.597, "b": 13.689, "c": 8.204}, "sites": [["Cs", "8g", 0, 0.1767, 0.25], ["Pd", "8j", 0.1462, 0.4487, 0], ["Cl", "8j", 0.062, 0.6064, 0], ["Cl", "8j", 0.1522, 0.0065, 0], ["Cl", "8j", 0.2215, 0.292, 0]], "relaxed_in": "r²SCAN+rVV10", "starting_structure": "a calculated one from the Materials Project"}, "ground_state": {"method": "r²SCAN+rVV10", "program": "dft", "energy_above_hull_meV_per_atom": 48, "magnetic_order": "none"}, "notes_on_the_results": {"notes": ["Every transition is moved up by 1.39 eV, which makes the least direct gap 3.07 eV, as in HSE06. That is also its band gap.", "The transition across r²SCAN+rVV10's least direct gap, at the zone-boundary point k = (0, 1, 0), is forbidden or nearly so: its Kane energy 2|p|²/m is under 0.01 eV. The first transition at that point whose mean Kane energy is 1 eV or more lies 1.86 eV higher.", "Some polarisation reaches 1 per μm at 3.32 eV, and at 6.78 eV all of them do, a spread of 3.46 eV. By axis, it is first reached at 3.32 eV along a, 3.33 eV along b and 6.78 eV along c.", "Up to 10 eV, the mean ε₂, smoothed, has 5 peaks, of which the lowest in energy and the most prominent are 1.2 at 3.9 eV, 3.2 at 5.1 eV, 2.6 at 6.6 eV and 2.6 at 7.7 eV.", "Sunlight (AM1.5G) offers 1.5 mA/cm² above the band gap of 3.07 eV, of which a film 500 nm thick on a mirror, with no reflection at its front, absorbs 0.7. With only the radiative loss of a perfect absorber with that gap, a film's efficiency would be 1.9%.", "The remaining notes are on the crystal's structure and ground state.", "The crystal lies 48 meV per atom above another structure of this formula, one from the Materials Project in space group Pm-3m."]}, "run_times": {"this_property": ["HSE06 single point with band energies (20 atoms, 3×3×3 k-mesh, bands at 7 k-points): 71 s on 32 vCPUs (Intel Xeon).", "r²SCAN+rVV10 single point with independent-particle optics, 2 runs (20 atoms, 32 k-points): 55 s (1 k-point for the optics, 58 empty bands) and 13 min (125 empty bands) on 4 vCPUs (AMD EPYC).", "Together these used 93 vCPU-minutes."]}}